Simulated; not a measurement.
{"formula": "C12H10N2", "space_group": "Pc", "property": "spin–orbit splittings at the band edges", "method": {"name": "r²SCAN with spin–orbit coupling", "program": "dft", "known_error": "In our tests on 11 semiconductors with no atom heavier than tellurium, r²SCAN's split-off energies were typically 5% under the measured ones (in Carrier and Wei, arXiv:cond-mat/0403409), while its gaps are usually too narrow, and its spin splittings have had only one test against measurement (Sakano et al., arXiv:1205.3005)."}, "notes": ["The bands, and so the gap, were made self-consistent with spin–orbit coupling, with no atom moved.", "Coordinates of k are in the reciprocal axes of the conventional cell.", "The remaining notes are on the crystal's structure and ground state.", "In a crystal of molecules, the gap in r²SCAN+rVV10 was typically 35 to 45% narrower than by G₀W₀ in our tests."], "caution": "The crystal's structure or ground state is in some doubt; see the notes after the results.", "values": {"r²SCAN_gap_without_the_coupling_eV": 2.52, "r²SCAN_gap_with_the_coupling_eV": 2.52, "valence_top_at": "Γ", "conduction_bottom_at": "zone-boundary point k = (0, 0.5, 0)", "valence_spin_splitting_meV": 0, "valence_spin_splitting_coefficient_α_eV_Å": "under 0.05", "conduction_spin_splitting_meV": 0, "conduction_spin_splitting_coefficient_α_eV_Å": "under 0.05"}, "structure": {"cell": {"a": 7.307, "b": 5.376, "c": 13.189, "beta": 118.21}, "sites": [["C", "2a", 0, 0.0232, 0], ["C", "2a", 0.0914, -0.0017, 0.9292], ["C", "2a", 0.1724, 0.3822, 0.0777], ["C", "2a", 0.2336, 0.1786, 0.934], ["C", "2a", 0.2727, 0.3758, 0.0112], ["C", "2a", 0.33, 0.1547, 0.8598], ["C", "2a", 0.4803, 0.3062, 0.8642], ["C", "2a", 0.5637, 0.1063, 0.7166], ["C", "2a", 0.5841, 0.2962, 0.794], ["C", "2a", 0.6772, 0.1204, 0.6573], ["C", "2a", 0.7186, 0.4921, 0.8045], ["C", "2a", 0.8047, 0.3261, 0.6746], ["H", "2a", 0.0502, 0.1565, 0.3694], ["H", "2a", 0.2021, 0.5345, 0.1377], ["H", "2a", 0.2718, 0.003, 0.7978], ["H", "2a", 0.3779, 0.5257, 0.0195], ["H", "2a", 0.4634, -0.0521, 0.7043], ["H", "2a", 0.5337, 0.4569, 0.9268], ["H", "2a", 0.6716, -0.0281, 0.6003], ["H", "2a", 0.7381, 0.3572, 0.3638], ["H", "2a", 0.8954, 0.3447, 0.6294], ["H", "2a", 0.8879, 0.1139, 0.4964], ["N", "2a", 0.0373, 0.2095, 0.074], ["N", "2a", 0.8253, 0.4892, 0.2469]], "relaxed_in": "r²SCAN+rVV10", "starting_structure": "a measured one from the Crystallography Open Database"}, "ground_state": {"method": "r²SCAN+rVV10", "program": "dft", "energy_above_hull_meV_per_atom": 220, "magnetic_order": "none"}, "notes_on_the_results": {"notes": ["Without the coupling, neither edge is a threefold level that lies clear of the other bands, so no split-off energy is given.", "Spins at the valence edge: the band's two branches lie within 1 meV of each other. Near Γ they have no splitting that is linear in k, or one with a coefficient under 0.05 eV Å.", "Spins at the conduction edge: the band's two branches lie within 1 meV of each other. Near the zone-boundary point k = (0, 0.5, 0) they have no splitting that is linear in k, or one with a coefficient under 0.05 eV Å.", "The remaining notes are on the crystal's structure and ground state.", "The crystal's relaxation moved far from the starting structure.", "Its volume ends 5% smaller and its cell's b ends 6% shorter than in the measured structure from which it began. The calculation leaves out thermal and zero-point expansion."]}, "run_times": {"this_property": ["r²SCAN single point, 2 runs (48 atoms): 9 s (24 k-points) and 16 s (105 k-points) on 16 vCPUs (Intel Xeon).", "r²SCAN single point with band energies, 2 runs (48 atoms, 24 k-points): 15 s (bands at 18 k-points) and 30 s (bands at 77 k-points) on 16 vCPUs (Intel Xeon).", "r²SCAN+SOC single point with band energies (48 atoms, 24 k-points, with a search for the band edges over many further k-points): 2.6 min on 16 vCPUs (Intel Xeon).", "Together these used 60 vCPU-minutes."]}}